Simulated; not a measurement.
{"material": "amorphous SiO₂/largely crystalline HfO₂ with an oxide layer of Ga, at 10.9×10¹⁴ cations/cm²", "family": "thinner and thicker dipole layers between amorphous silica and largely crystalline hafnia", "design": {"dopant": "Ga", "codopant": null, "share": 50, "cations": 12}, "added_cations_1e14_per_cm2": {"Ga": 10.88}, "method": "Learned potentials made this structure. NEP89 quenched the two films, and PET-MAD relaxed them, and then, with every mass set to 25 u, melted the middle of the stack at 5000 K, held it at 3200 K for 4.5 ps, cooled it to 1400 K in 9 ps and then to 100 K, and relaxed it. r²SCAN at 500 eV (PAW, Γ point, dipole correction) then relaxed it for up to 12 steps, towards 0.12 eV/Å. Atoms tagged 0 stayed where the potentials put them, and those tagged 2 moved as one body. The undoped stacks' and crystalline oxides' values were calculated beforehand in the DFT code, with the same PAW files. A threshold shift is the vacuum step of a blank, which is the same stack with a layer of HfO₂, less this stack's. The blank's layer has as many cations as this one. What HSE06 adds to the blank is taken from a blank with eight. No cell was tested for whether bonds still join the silica to the hafnia.", "check_against_measurements": "At this dose the method failed its check. With La, Al and Y, mean shifts from the blank were 0.37 V off, where predicting no shift gives 0.29, though the three came out in the measured order. From the stack with no layer, which wasn't the check's zero, they were 0.20 V off. The measured values were interpolated or scaled from other doses, and the other elements and quantities are unchecked at this one. No measured shift was compared for Ga.", "limits": "There is no silicon channel, gate metal or fixed charge, and the layer was put at the interface by hand. The potentials have no explicit long-range electrostatics. PET-MAD's energies favour large dipoles more than r²SCAN's do, so it probably exaggerates differences between layers. The slab's free faces can set its gap. The melt's height is fixed by an assumed volume for each oxide, which the added thickness mostly repeats.", "note": "This is one small glass. Its step scatters from glass to glass by 0.6 to 1.2 V, depending on the layer, so only the mean of many is a prediction. A state's shares are as the DFT code divides it among the atoms, and another division would give other shares.", "zero_of_the_shifts": "The blank only adds HfO₂ to HfO₂, which should shift nothing, yet its vacuum step lies 0.41 ± 0.05 V from that of the stack with no layer, for an unknown cause. So the zero of these shifts is unsure by about that much, and those from the blank were mostly more negative than the measured ones.", "threshold_shift_of_all_cells_V": {"mean": 0.132, "standard_error": 0.076, "cells": 128, "mean_from_the_stack_with_no_layer": 0.542}, "r2SCAN": {"vacuum_step_hafnia_less_silica_eV": -2.429, "slab_gap_eV": 3.215, "highest_filled_state_shares": {"Si": 0.01, "O": 0.94, "Hf": 0.0, "Ga": 0.05}, "lowest_empty_state_shares": {"Si": 0.01, "O": 0.49, "Hf": 0.25, "Ga": 0.26}, "threshold_shift_V": 0.667, "largest_force_left_eV_per_angstrom": 0.07, "dopants": {"Ga": {"effective_coordination_number": 3.91, "oxygen_bond_angstrom": 1.856, "share_of_its_oxygens_on_Si": 0.26, "share_of_its_oxygens_on_Hf": 0.6}}, "Si_O_Si_bridges": 43, "oxygens_on_one_Si": 10, "O_O_bonds": 0}, "structure_from_the_learned_potentials": {"cell_angstrom": [10.5, 10.5, 30.0], "elements": "Si O O Si O O O O O O O O O O Si O O O O Si O Si O Si O O O Si O O Si O Si Si O O O O O Si O O Si Si Si Si Si O O O O O O Si Si O O O Si Si Si Si O O O O O O Si Si O O O O Hf O O Hf Hf O O Hf O O O O O Hf Hf O O Hf Hf O O Hf O O O O O Hf O O O Hf Hf Hf O O Hf O O O Hf O O O O O O O O Hf O Hf Hf Hf Hf O O O O O O O O Hf Hf Hf Hf O O O Ga Ga Ga O O Ga Ga O O Ga O O O Ga O O O O O O Ga O Ga Ga O O Ga Ga O O", "tags": "100111110011010010000000101011011001100100010100000110010011110011111001221221222221111112221121211121212221121212221122112211212111221212221111111111111111111111111111111111", "positions_angstrom": [[5.062, 5.248, 10.107], [6.033, 1.217, 6.516], [3.886, 8.082, 8.832], [2.351, 3.988, 11.198], [1.22, 3.087, 10.383], [10.264, 6.184, 14.439], [10.466, 0.888, 9.313], [7.923, 0.321, 12.987], [4.447, 2.524, 8.242], [1.002, 2.716, 5.479], [3.156, 3.102, 12.326], [7.227, 3.398, 12.931], [8.086, 0.843, 8.202], [1.384, 7.956, 9.884], [3.244, 1.565, 8.772], [6.092, 9.52, 8.048], [1.369, 5.047, 11.947], [9.304, 9.105, 8.25], [6.905, 5.936, 6.244], [1.547, 9.244, 6.083], [5.449, 5.414, 8.495], [9.769, 4.477, 8.712], [0.288, 3.91, 7.611], [2.596, 6.413, 6.206], [4.489, 0.598, 12.444], [10.462, 9.365, 5.804], [8.661, 10.07, 10.59], [6.982, 0.121, 7.218], [4.845, 6.519, 11.148], [3.556, 4.536, 10.216], [2.14, 1.703, 6.094], [6.059, 1.262, 19.05], [5.34, 6.854, 12.69], [4.805, 9.402, 9.019], [7.857, 9.764, 6.15], [9.248, 3.195, 9.556], [4.327, 6.408, 13.878], [8.753, 5.523, 8.021], [1.642, 5.239, 5.608], [3.155, 1.49, 12.032], [5.622, 3.816, 6.343], [9.032, 7.354, 6.187], [8.516, 5.862, 6.457], [9.2, 0.175, 12.02], [4.952, 2.414, 6.692], [10.36, 2.221, 10.26], [9.152, 8.893, 6.615], [4.192, 6.049, 6.186], [2.104, 0.169, 5.542], [2.278, 7.878, 5.501], [9.487, 4.816, 5.596], [3.075, 1.509, 10.388], [1.899, 0.879, 12.792], [5.515, 5.344, 6.859], [2.284, 7.912, 8.583], [5.248, 9.523, 10.546], [2.138, 6.531, 7.761], [2.01, 1.713, 7.73], [9.136, 10.467, 9.095], [3.903, 5.924, 15.366], [10.426, 5.695, 11.442], [7.373, 4.753, 12.086], [3.814, 0.082, 8.61], [1.738, 9.137, 7.686], [10.456, 5.486, 9.828], [9.828, 1.655, 11.687], [6.418, 4.55, 10.738], [2.96, 8.965, 11.993], [4.485, 9.492, 11.978], [0.465, 4.179, 6.021], [3.65, 2.209, 5.744], [5.415, 8.481, 12.852], [7.327, 10.084, 24.455], [2.079, 3.073, 24.472], [7.433, 8.212, 20.288], [2.079, 10.077, 24.46], [4.522, 6.57, 24.521], [2.273, 8.289, 20.328], [5.951, 3.073, 22.981], [9.766, 3.077, 24.518], [7.326, 3.08, 24.448], [0.706, 10.078, 22.988], [9.768, 6.58, 24.512], [5.969, 1.48, 14.894], [2.376, 6.504, 15.77], [8.641, 3.169, 20.808], [0.663, 8.301, 19.041], [5.048, 3.358, 18.919], [7.483, 4.921, 20.464], [2.079, 6.58, 24.471], [4.522, 3.068, 24.516], [0.708, 3.079, 22.997], [2.372, 4.822, 20.336], [3.924, 2.419, 17.423], [10.092, 4.828, 22.703], [6.148, 1.175, 16.772], [2.115, 8.325, 22.508], [3.658, 4.862, 18.722], [6.296, 10.043, 20.892], [6.596, 3.075, 17.376], [7.363, 8.327, 22.503], [1.454, 8.149, 16.842], [10.09, 8.329, 22.697], [0.092, 9.747, 17.113], [2.118, 4.83, 22.515], [8.621, 8.328, 24.085], [3.371, 1.32, 24.093], [7.666, 1.337, 20.375], [2.994, 8.055, 18.185], [7.365, 4.835, 22.499], [2.404, 1.305, 20.5], [4.522, 10.07, 24.519], [8.498, 7.639, 18.395], [9.768, 10.078, 24.511], [8.618, 1.328, 24.082], [7.362, 1.328, 22.497], [5.839, 8.34, 18.971], [6.155, 3.241, 20.721], [10.09, 1.331, 22.698], [4.835, 1.321, 22.697], [3.524, 10.054, 20.253], [1.109, 3.769, 16.216], [4.84, 4.824, 22.706], [3.371, 8.32, 24.094], [1.281, 8.926, 14.88], [4.633, 6.724, 18.542], [8.618, 4.828, 24.086], [10.352, 10.323, 19.031], [5.953, 10.074, 22.986], [1.008, 2.929, 20.833], [4.595, 10.336, 17.452], [8.958, 8.498, 15.199], [2.115, 1.332, 22.509], [4.839, 8.322, 22.703], [7.812, 5.778, 16.076], [7.328, 6.579, 24.464], [8.769, 6.583, 20.685], [0.709, 6.578, 22.994], [5.957, 6.574, 22.991], [3.374, 4.821, 24.099], [10.115, 6.47, 19.207], [8.661, 9.966, 20.113], [6.242, 6.578, 20.908], [4.81, 6.502, 16.587], [0.786, 5.4, 15.63], [10.062, 3.305, 19.582], [3.027, 0.771, 17.319], [10.076, 0.869, 14.742], [0.78, 4.725, 19.105], [2.763, 3.102, 15.982], [5.147, 10.052, 19.319], [7.793, 0.188, 16.838], [8.971, 5.071, 11.874], [8.69, 7.254, 16.541], [6.757, 6.073, 12.849], [0.075, 6.68, 17.065], [1.708, 0.902, 18.619], [10.312, 7.93, 13.923], [8.801, 4.718, 18.742], [3.474, 6.693, 20.372], [9.426, 1.634, 19.016], [0.066, 7.228, 12.073], [2.462, 1.211, 15.631], [3.881, 4.32, 15.314], [6.953, 1.745, 13.451], [3.534, 2.931, 20.311], [7.463, 4.666, 17.37], [1.262, 0.335, 14.397], [10.37, 9.602, 12.558], [0.962, 10.172, 20.824], [1.245, 8.628, 11.518], [9.226, 10.256, 15.822], [1.004, 6.565, 20.844], [6.195, 5.171, 18.764]]}, "structure_after_r2SCAN": {"cell_angstrom": [10.5, 10.5, 30.0], "elements": "Si O O Si O O O O O O O O O O Si O O O O Si O Si O Si O O O Si O O Si O Si Si O O O O O Si O O Si Si Si Si Si O O O O O O Si Si O O O Si Si Si Si O O O O O O Si Si O O O O Hf O O Hf Hf O O Hf O O O O O Hf Hf O O Hf Hf O O Hf O O O O O Hf O O O Hf Hf Hf O O Hf O O O Hf O O O O O O O O Hf O Hf Hf Hf Hf O O O O O O O O Hf Hf Hf Hf O O O Ga Ga Ga O O Ga Ga O O Ga O O O Ga O O O O O O Ga O Ga Ga O O Ga Ga O O", "tags": "100111110011010010000000101011011001100100010100000110010011110011111001221221222221111112221121211121212221121212221122112211212111221212221111111111111111111111111111111111", "positions_angstrom": [[5.05, 5.235, 10.087], [6.033, 1.217, 6.516], [3.886, 8.082, 8.832], [2.325, 3.97, 11.228], [1.185, 3.073, 10.429], [10.14, 6.09, 14.271], [10.459, 0.877, 9.345], [7.851, 0.29, 12.952], [4.447, 2.524, 8.242], [1.002, 2.716, 5.479], [3.078, 3.058, 12.38], [7.244, 3.396, 12.912], [8.086, 0.843, 8.202], [1.377, 7.957, 9.877], [3.244, 1.565, 8.772], [6.092, 9.52, 8.048], [1.345, 5.044, 11.971], [9.304, 9.105, 8.25], [6.905, 5.936, 6.244], [1.547, 9.244, 6.083], [5.449, 5.414, 8.495], [9.769, 4.477, 8.712], [0.288, 3.91, 7.611], [2.596, 6.413, 6.206], [4.445, 0.581, 12.431], [10.462, 9.365, 5.804], [8.604, 10.068, 10.564], [6.982, 0.121, 7.218], [4.882, 6.556, 11.057], [3.55, 4.52, 10.275], [2.14, 1.703, 6.094], [5.962, 1.126, 18.82], [5.335, 6.854, 12.606], [4.805, 9.402, 9.019], [7.857, 9.764, 6.15], [9.229, 3.199, 9.55], [4.248, 6.351, 13.7], [8.753, 5.523, 8.021], [1.642, 5.239, 5.608], [3.118, 1.466, 11.997], [5.622, 3.816, 6.343], [9.032, 7.354, 6.187], [8.516, 5.862, 6.457], [9.136, 0.173, 11.985], [4.952, 2.414, 6.692], [10.322, 2.221, 10.272], [9.152, 8.893, 6.615], [4.192, 6.049, 6.186], [2.104, 0.169, 5.542], [2.278, 7.878, 5.501], [9.487, 4.816, 5.596], [3.093, 1.56, 10.373], [1.819, 0.789, 12.616], [5.515, 5.344, 6.859], [2.284, 7.912, 8.583], [5.249, 9.532, 10.548], [2.138, 6.531, 7.761], [2.01, 1.713, 7.73], [9.127, 10.465, 9.087], [3.829, 5.827, 15.165], [10.414, 5.681, 11.416], [7.358, 4.748, 12.052], [3.814, 0.082, 8.61], [1.738, 9.137, 7.686], [10.486, 5.47, 9.814], [9.738, 1.666, 11.684], [6.381, 4.513, 10.735], [2.963, 8.912, 11.986], [4.471, 9.475, 11.967], [0.465, 4.179, 6.021], [3.65, 2.209, 5.744], [5.408, 8.47, 12.845], [7.29, 9.937, 24.187], [2.042, 2.926, 24.204], [7.38, 8.078, 20.012], [2.042, 9.931, 24.192], [4.486, 6.423, 24.253], [2.215, 8.148, 20.066], [5.914, 2.926, 22.713], [9.73, 2.93, 24.25], [7.29, 2.933, 24.18], [0.669, 9.931, 22.72], [9.731, 6.433, 24.244], [5.826, 1.468, 14.717], [2.292, 6.38, 15.557], [8.594, 3.036, 20.549], [0.591, 8.158, 18.81], [4.98, 3.224, 18.667], [7.426, 4.779, 20.193], [2.042, 6.433, 24.203], [4.486, 2.921, 24.248], [0.672, 2.932, 22.729], [2.311, 4.682, 20.073], [3.867, 2.29, 17.177], [10.055, 4.681, 22.435], [6.047, 1.03, 16.554], [2.078, 8.179, 22.241], [3.588, 4.727, 18.477], [6.233, 9.9, 20.63], [6.554, 2.918, 17.173], [7.326, 8.18, 22.236], [1.38, 8.005, 16.621], [10.053, 8.182, 22.429], [-0.032, 9.566, 16.891], [2.081, 4.683, 22.248], [8.584, 8.181, 23.818], [3.334, 1.174, 23.826], [7.605, 1.21, 20.11], [2.922, 7.911, 17.976], [7.328, 4.689, 22.232], [2.341, 1.162, 20.232], [4.485, 9.923, 24.251], [8.425, 7.518, 18.161], [9.731, 9.931, 24.244], [8.581, 1.181, 23.815], [7.325, 1.182, 22.229], [5.776, 8.214, 18.722], [6.105, 3.099, 20.464], [10.054, 1.184, 22.431], [4.798, 1.174, 22.429], [3.462, 9.914, 20.016], [1.068, 3.631, 15.926], [4.804, 4.677, 22.438], [3.334, 8.173, 23.826], [1.211, 8.819, 14.705], [4.58, 6.588, 18.334], [8.582, 4.681, 23.818], [10.271, 10.172, 18.79], [5.916, 9.927, 22.718], [0.938, 2.77, 20.564], [4.501, 10.196, 17.218], [8.85, 8.407, 14.977], [2.078, 1.186, 22.241], [4.802, 8.175, 22.435], [7.707, 5.672, 15.842], [7.291, 6.432, 24.197], [8.708, 6.435, 20.434], [0.672, 6.432, 22.726], [5.92, 6.427, 22.723], [3.337, 4.674, 23.831], [10.05, 6.327, 18.96], [8.596, 9.835, 19.888], [6.178, 6.434, 20.631], [4.73, 6.405, 16.384], [0.709, 5.264, 15.388], [9.996, 3.156, 19.301], [2.952, 0.654, 17.064], [10.019, 0.836, 14.651], [0.712, 4.576, 18.847], [2.725, 2.975, 15.691], [5.07, 9.915, 19.069], [7.681, 0.036, 16.629], [8.946, 5.076, 11.814], [8.618, 7.128, 16.294], [6.742, 6.068, 12.814], [-0.005, 6.544, 16.841], [1.629, 0.744, 18.357], [10.216, 7.842, 13.766], [8.735, 4.581, 18.474], [3.413, 6.547, 20.146], [9.347, 1.485, 18.761], [0.041, 7.235, 11.986], [2.407, 1.096, 15.38], [3.85, 4.226, 15.111], [6.877, 1.736, 13.328], [3.469, 2.784, 20.057], [7.383, 4.522, 17.103], [1.152, 0.23, 14.2], [10.32, 9.604, 12.499], [0.902, 10.032, 20.57], [1.242, 8.66, 11.484], [9.125, 10.158, 15.618], [0.95, 6.41, 20.58], [6.126, 5.03, 18.506]]}, "run_times": ["melt and quench of 2 cells with the learned potential PET-MAD, 64 runs (174 atoms): 2,351 to 6,699 s each on 4 vCPUs (AMD EPYC, Intel Xeon).", "r²SCAN relaxation, 128 runs (174 atoms): 99 to 1,350 s each on 16 vCPUs (AMD EPYC, Intel Xeon).", "HSE06 single point, 4 runs (174 atoms): 418 to 975 s each on 16 vCPUs (AMD EPYC, Intel Xeon)."]}